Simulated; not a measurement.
{"subject": "a clean grain boundary", "material": "Mo (bcc)", "boundary": "Σ19 (532)[-111] symmetric tilt boundary", "method": "Plane-wave PAW DFT in our DFT code, at 0 K, without vibrations or spin–orbit coupling. The cell is a periodic bicrystal of 50 atoms, with two equivalent boundaries about 13 Å apart. r²SCAN relaxed its atoms (to 0.01 eV/Å, from a shaken start in place of the program's test for saddles) and its third vector, with the other two held at r²SCAN's bulk lattice. The boundary's energy is the bicrystal's excess over the perfect crystal, on the same k-points in the plane. The work of separation is the energy to part one boundary into two faces in the same repeat, so it has no plastic work and no larger reconstruction. The faces are as the cut leaves them, and may keep part of the boundary. r²SCAN relaxed the faces on a coarser mesh, and their energy is on the bicrystal's. The values in PBEsol and RPBE are single points on r²SCAN's structures, scaled evenly to each method's own bulk volume. The bicrystal's mesh has 108 k-points, a Gaussian smearing of 0.15 eV is extrapolated to none, and the smooth cutoff's middle is 450 eV in r²SCAN, 450 eV in PBEsol and 450 eV in RPBE. The search for lower electronic states was on for these energies.", "search": "Potentials only proposed the structures. 1,714 trials, many with annealing, varied the grains' slide and the boundary's number of atoms, in repeats of up to 2 coincidence cells. Most ran on the learned potential NEP89, and the learned potential PET-MAD ranked the best. The first two searches, which were independent, ended on the same energy. r²SCAN relaxed 2 candidates, and this is the lowest that ended soundly, or the simplest within 0.003 J/m² plus 0.7% of it. The cut is the weakest that the potential found among 35 flat and wavy ones, with the two weakest compared in r²SCAN.", "lab_check": "This sort missed its lab check, of clean boundaries in metals. The median of three of our higher-energy boundaries stood for a polycrystal. The energies were measured hot, and ours are at 0 K. Works of separation are unchecked.", "our_tests": "These are of samples from all our crystals. Of 62 boundaries searched again, about three times as long and from other seeds, 4 fell by 3 to 5% in energy and no other by over 1%. In 30, grains 1.7 times as thick changed the energy by 1.3% on average (at most 6.5%), and the excess volume by 0.03 Å (10% of its mean). Relaxing 13 again, with no symmetry and the program's own tolerances and test for saddles, left 12 within 0.5%, while one grain of the other transformed. On six, VASP's r²SCAN was within 3% of our DFT code's in the work of separation, and in the energy within 4%, or 0.003 J/m² for a twin of 0.02.", "geometry": {"relation": "The upper grain is the lower one turned by 180° about the boundary's normal.", "disorientation_deg": 46.8, "lower_grain's_directions": {"x": "[-111]", "y": "[1-78]"}, "r²SCAN_lattice_constants_A": [3.151, 3.151, 3.151], "in_series": ["symmetric tilt about [-111], at 46.8° (the tilt angle, which is 0° on (110))"]}, "boundary_energy_J_m2": {"r²SCAN": 1.785, "PBEsol": 1.744, "RPBE": 1.597}, "work_of_separation_J_m2": {"r²SCAN": 4.68, "PBEsol": 4.95, "RPBE": 4.03}, "agreement": "The methods agree on the sign of the boundary's energy, and span 11% of r²SCAN's value. The methods agree on the sign of the work of separation, and span 20% of r²SCAN's value.", "r²SCAN_form": {"about": "A bond joins atoms within 3.8 Å. An atom is disturbed if its nearest shells, of twelve or more atoms, lie, as a root mean square, over a tenth of the shortest bond from their places in either grain. A hole's radius is the distance from its middle to the nearest nucleus. Counts are for one boundary.", "excess_volume_A3_per_A2": 0.19, "repeat_in_coincidence_cells": 1, "repeat's_area_A2": 30.6, "the_boundary's_plane_is": "no mirror or glide plane", "disturbed_atoms_per_nm2": 29.4, "net_bonds_missing_per_nm2": 6.5, "bonds_cut_in_separation_per_nm2": 58.8, "shortest_distances_A": {"bicrystal": {"Mo–Mo": 2.5}, "bulk": {"Mo–Mo": 2.73}}, "roomiest_hole's_radius_A": {"bicrystal": 2.05, "bulk": 1.76}}, "r²SCAN_sites": {"about": "The 12 most disturbed of the boundary's unlike sites, and then the bulk's.", "columns": ["element", "height_over_the_boundary_A", "in_each_repeat", "bonds", "shortest_bond_A", "mean_bond_A", "voronoi_volume_A3", "bader_charge_e"], "rows": [["Mo", 0.47, 1, 13, 2.5, 2.9, 15.6, -0.08], ["Mo", 0.62, 1, 14, 2.7, 2.95, 16.4, 0.01], ["Mo", 0.96, 1, 14, 2.67, 3.05, 17.9, 0.03], ["Mo", -1.83, 1, 12, 2.5, 2.81, 15.2, -0.09], ["Mo", -0.77, 1, 13, 2.73, 2.95, 17.0, -0.06], ["Mo", 1.9, 1, 14, 2.63, 2.94, 15.7, 0.0], ["Mo", -0.73, 1, 14, 2.64, 2.93, 15.4, -0.01], ["Mo", -2.34, 1, 15, 2.62, 3.07, 17.5, 0.05], ["Mo", 2.14, 1, 13, 2.67, 2.9, 16.1, 0.0], ["Mo", -2.02, 1, 14, 2.69, 2.92, 15.8, 0.01], ["Mo", 2.86, 1, 14, 2.55, 2.92, 15.5, 0.0], ["Mo", -4.2, 1, 14, 2.55, 2.91, 15.5, 0.02], ["Mo", "bulk", null, 14, 2.73, 2.91, 15.6, 0.0]]}, "r²SCAN_other_forms": [{"repeat_in_coincidence_cells": 1, "boundary_energy_J_m2": 1.92, "excess_volume_A3_per_A2": 0.19}], "r²SCAN_structure": {"about": "The relaxed bicrystal, in Cartesian Å. One boundary lies at z = 12.97, and the other at about 0.", "cell": [[2.729, 0.0, 0.0], [-0.91, 11.214, 0.0], [0.0, 0.0, 25.944]], "atoms": ["Mo 0.46 3.89 0.47", "Mo -0.45 10.60 0.62", "Mo 2.20 6.34 0.96", "Mo 2.17 1.78 1.90", "Mo 1.32 8.57 2.14", "Mo 1.30 4.20 2.86", "Mo 0.40 10.91 3.25", "Mo 0.41 6.54 3.68", "Mo 0.36 2.09 4.37", "Mo -0.50 8.86 4.73", "Mo 2.19 4.46 5.35", "Mo 2.21 0.02 5.81", "Mo 1.32 6.80 6.26", "Mo 1.28 2.40 6.91", "Mo 0.41 9.17 7.27", "Mo 0.38 4.72 7.94", "Mo 0.40 0.35 8.37", "Mo -0.50 7.07 8.77", "Mo 2.22 2.69 9.52", "Mo 1.32 9.48 9.76", "Mo 1.34 4.96 10.63", "Mo 1.31 0.60 10.95", "Mo 0.38 7.35 11.14", "Mo 0.48 2.87 12.20", "Mo -0.53 9.64 12.25", "Mo 1.36 7.32 13.45", "Mo 2.27 0.62 13.59", "Mo -0.38 4.87 13.93", "Mo -0.35 9.44 14.87", "Mo 0.50 2.64 15.11", "Mo 0.52 7.01 15.83", "Mo 1.42 0.30 16.22", "Mo 1.40 4.68 16.65", "Mo 1.46 9.13 17.34", "Mo 2.32 2.35 17.70", "Mo -0.37 6.75 18.32", "Mo -0.39 11.19 18.78", "Mo 0.50 4.41 19.24", "Mo 0.54 8.82 19.88", "Mo 1.41 2.04 20.24", "Mo 1.44 6.50 20.91", "Mo 1.42 10.86 21.35", "Mo 2.32 4.15 21.74", "Mo -0.40 8.53 22.50", "Mo 0.50 1.73 22.73", "Mo 0.48 6.25 23.61", "Mo 0.51 10.62 23.92", "Mo 1.44 3.86 24.11", "Mo 1.34 8.34 25.18", "Mo 2.35 1.57 25.22"]}, "run_times": ["search for the boundary's low forms, on the learned potential NEP89 (in LAMMPS) and the learned potential PET-MAD, 2 runs: 314 to 322 s each on 16 vCPUs (AMD EPYC, Intel Xeon).", "r²SCAN relaxation of the bulk, in our DFT code (1 atoms): 12 s on 16 vCPUs (AMD EPYC).", "r²SCAN relaxation of one form of the boundary, with single points of it and of the perfect crystal, in our DFT code, 2 runs (50 atoms): 166 to 201 s each on 16 vCPUs (AMD EPYC).", "r²SCAN single points of the bicrystal and the perfect crystal, in our DFT code, 2 runs (50 atoms): 306 to 325 s each on 16 vCPUs (AMD EPYC).", "search for the weakest cut, on the learned potential PET-MAD (50 atoms): 43 s on 16 vCPUs (AMD EPYC).", "r²SCAN relaxation and single point of the cleaved cell, in our DFT code, 2 runs (50 atoms): 535 to 565 s each on 16 vCPUs (AMD EPYC).", "PBEsol relaxation of the bulk, in our DFT code (1 atoms): 13 s on 16 vCPUs (AMD EPYC).", "PBEsol single points of the bicrystal and the perfect crystal, in our DFT code (50 atoms): 167 s on 16 vCPUs (AMD EPYC).", "PBEsol single point of the cleaved cell, in our DFT code (50 atoms): 240 s on 16 vCPUs (AMD EPYC).", "RPBE relaxation of the bulk, in our DFT code (1 atoms): 13 s on 16 vCPUs (AMD EPYC).", "RPBE single points of the bicrystal and the perfect crystal, in our DFT code (50 atoms): 182 s on 16 vCPUs (AMD EPYC).", "RPBE single point of the cleaved cell, in our DFT code (50 atoms): 244 s on 16 vCPUs (AMD EPYC)."]}